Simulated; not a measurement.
{"material": "amorphous Sc₂O₃", "defect": "interstitial Ag", "method": "These results are calculated by density functional theory, in the hybrid HSE06 unless a key names another functional. The film is modelled by 6 periodic cells, with no surface, which were chosen from 11 for a low energy and a wide gap. First the learned potential PET-MAD-S 1.6 quenched them from the melt at about 300 K/ps, with springs to keep hot anions from pairing. r²SCAN then aged each by keeping whichever of over 100 local disturbances lowered it, and r²SCAN+rVV10 relaxed it to zero stress. Plain r²SCAN then relaxed its atoms once more. Each site is a random hollow of a cell. The film only relaxes about the defect, and isn't melted or annealed with it, so an impurity that was there during growth may be bonded otherwise. The search can move the defect by a bond or more, and to another place at each charge. Our plane-wave PAW DFT code relaxed each charge at fixed volume and spin, first in r²SCAN (500 eV) from distorted starts and from the neighbouring charges' structures, and then in HSE06 (450 eV) from the best of those, at Γ. Spin–orbit coupling and zero-point motion are left out. Charged cells have Kumagai and Oba's correction, and vertical levels that of Gake et al., both in our own code, with the film's dielectric constants from perturbation theory in r²SCAN, at Γ in one to three of its cells.", "known_error": "In our tests, mostly on vacancies, H and main-group guests in oxides and nitrides, a site's thermodynamic level in HSE06 moved by 0.05 eV in VASP at the same structures (root mean square), by 0.2 in a cell four times as large, and by 0.2 with 60% more starts, which moved a mean of six sites by 0.1. Most hardly moved, and a few by 1 eV or more. Those starts moved HSE06's vertical levels by 0.4 eV, and formation energies in both HSE06 and r²SCAN by 0.2, apart from two sites in Si₃N₄. Where we compared them, HSE06's gaps of such cells lay from about 1.5 eV under measured ones (SiO₂ and AlN) to about 1 over (Nb₂O₅), so whether a level near an edge is in a real film's gap isn't settled.", "check_against_measurements": "In HSE06, eleven vertical levels in amorphous oxides were 0.9 eV from measured absorption, photoemission and detrapping energies (root mean square), which misses our bar of 0.6, though an absorption also has the attraction that these leave out. The error in a change was 1.2 eV, against 2.1 for predicting none. HSE06's thermodynamic levels in two silicate glasses failed against redox potentials in melts: under 80% of pairs were in order, and changes were worse than predicting none. A melt compensates each charge and these cells don't, and the errors follow the defect's charge, by about 1 eV for each unit.", "definitions": "A level is the Fermi level at which two relaxed charges are equal in energy, whatever barrier lies between them. A vertical level keeps the atoms of its first charge, and has no attraction between electron and hole. Each method's edges are its own highest filled and lowest empty levels of the same cell with nothing added. They can be tail states, and they and the film's own traps can lie on the miscoordinated atoms that a fast quench leaves. U is the level at which a charge gains an electron less that at which it loses one. It is given only at sites where every carrier is on or beside the defect, and the spin on the Ag changes in both steps with no bond between anions made or broken, so its mean needn't be the difference of the mean levels. A carrier counts as spread if under about half of it lies in a sphere of 15 atoms' volume. So small a cell can't hold a shallow, hydrogen-like state. A state with no unpaired electron is spin-restricted. Each method has its own state of each charge, which is the lowest that it found, except that one with a spread carrier has to be 0.7 eV lower to count, and one with a carrier trapped elsewhere 0.5 eV. Charges that weren't tried can be lower, as the film itself can trap further carriers. A bond is any contact within 0.45 Å of the covalent radii's sum that no third atom bridges at over 80°. Formation energies have the Fermi level at the method's own valence edge, and exchange atoms with fcc Ag. They leave out what the glass itself gained, where undoing the defect shows a gain. If the Ag held all the change, its formal valence would be the charge. An atom's spin or share is that in its Voronoi cell.", "charges_tried": ["+3", "+2", "+1", "0", "−1"], "site": "2 of 6", "place_angstrom": [7.49, 2.93, 3.1], "the_host_cells_atoms_by_number_of_bonds_in_r2scan": {"O": {"3": 11, "4": 45, "5": 7}, "Sc": {"5": 8, "6": 30, "7": 4}}, "structure_before_relaxing_made_from_the_r2scan_host": {"lattice_angstrom": [[10.679, -0.24, -0.028], [-0.235, 10.701, 0.098], [-0.025, 0.101, 10.913]], "positions_angstrom": {"O1": [5.92, 8.95, 7.25], "O2": [6.5, 0.96, 1.56], "O3": [4.73, 3.15, 10.09], "O4": [3.81, 9.25, 5.46], "O5": [9.81, 4.94, 9.51], "O6": [1.84, 2.61, 9.66], "O7": [7.62, 6.35, 4.8], "O8": [2.94, 4.02, 7.15], "O9": [4.9, 6.62, 2.49], "O10": [10.43, 7.69, 9.77], "O11": [0.27, 3.4, 7.5], "O12": [9.78, 7.19, 1.46], "O13": [8.66, 9.43, 6.65], "O14": [5.4, 3.87, 2.18], "O15": [4.37, 1.11, 4.86], "O16": [0.79, 4.89, 5.34], "O17": [3.0, 8.47, 8.51], "O18": [10.64, 4.6, 1.45], "O19": [6.37, 9.04, 4.39], "O20": [2.04, 5.55, 9.33], "O21": [6.69, 1.15, 6.98], "O22": [1.56, 1.5, 5.84], "O23": [7.28, 8.79, 1.49], "O24": [6.85, 0.42, 9.81], "O25": [7.48, 5.99, 2.14], "O26": [5.34, 8.42, 10.46], "O27": [2.29, 5.14, 2.94], "O28": [6.1, 3.7, 5.0], "O29": [8.24, 4.05, 6.85], "O30": [1.29, 0.36, 8.32], "O31": [7.5, 6.68, 7.44], "O32": [1.8, 9.59, 10.68], "O33": [0.9, 9.57, 5.97], "O34": [9.41, 0.89, 8.47], "O35": [2.54, 3.85, 0.85], "O36": [9.06, 3.63, 4.31], "O37": [9.48, 1.37, 5.72], "O38": [9.7, -0.19, 11.23], "O39": [3.92, 1.31, 7.78], "O40": [8.08, 3.59, 1.12], "O41": [8.03, 8.69, 9.21], "O42": [1.45, 1.08, 0.92], "O43": [2.27, 7.43, 3.95], "O44": [7.36, 2.96, 9.67], "O45": [1.53, 10.26, 3.21], "O46": [9.19, 9.48, 3.32], "O47": [4.82, 6.32, 5.17], "O48": [4.97, 6.29, 7.97], "O49": [2.33, 6.69, 6.5], "O50": [10.19, 6.74, 4.07], "O51": [10.32, 6.41, 6.93], "O52": [7.57, 6.5, 10.36], "O53": [10.01, 2.49, 10.49], "O54": [8.98, 1.26, 2.2], "O55": [6.88, 1.05, 4.25], "O56": [2.14, 6.92, 0.93], "O57": [3.67, 1.61, 2.14], "O58": [4.33, 9.41, 2.17], "O59": [0.57, 2.4, 3.29], "O60": [5.45, 3.69, 7.64], "O61": [4.99, 5.65, 10.79], "O62": [4.11, 0.42, 10.58], "O63": [3.42, 3.53, 4.47], "Sc64": [9.56, 3.13, 2.46], "Sc65": [4.39, 2.8, 6.05], "Sc66": [9.19, 6.71, 8.6], "Sc67": [9.34, 5.32, 5.41], "Sc68": [2.61, 10.26, 1.5], "Sc69": [2.02, 2.23, 7.72], "Sc70": [4.03, 4.77, 8.87], "Sc71": [5.4, 2.01, 3.08], "Sc72": [3.97, 7.75, 6.91], "Sc73": [6.36, 5.16, 6.64], "Sc74": [5.76, 1.93, 8.77], "Sc75": [3.26, 2.12, 0.15], "Sc76": [9.01, 8.55, 0.05], "Sc77": [5.55, 10.08, 0.5], "Sc78": [1.72, 7.7, 9.99], "Sc79": [8.94, 5.42, 0.62], "Sc80": [-0.39, 10.89, 6.84], "Sc81": [1.17, 5.24, 7.44], "Sc82": [2.37, 3.09, 2.8], "Sc83": [7.77, 2.39, 5.55], "Sc84": [7.61, 10.4, 8.22], "Sc85": [6.18, 7.11, 0.94], "Sc86": [0.82, 4.22, 10.56], "Sc87": [7.37, 8.13, 5.98], "Sc88": [0.87, 7.71, 5.48], "Sc89": [8.61, 7.55, 3.05], "Sc90": [3.53, 5.56, 1.33], "Sc91": [5.51, 10.53, 5.68], "Sc92": [6.29, 7.58, 8.94], "Sc93": [2.85, 10.33, 9.07], "Sc94": [9.14, 3.12, 8.57], "Sc95": [0.04, 0.42, 2.34], "Sc96": [6.23, 3.95, 0.29], "Sc97": [0.89, 6.57, 2.48], "Sc98": [4.29, 8.16, 3.73], "Sc99": [7.44, 10.43, 3.02], "Sc100": [6.1, 5.31, 3.58], "Sc101": [2.54, -0.04, 4.89], "Sc102": [2.83, 5.45, 4.86], "Sc103": [0.22, 2.91, 5.29], "Sc104": [8.21, 1.5, 0.21], "Sc105": [0.36, 1.0, 10.06], "Ag106": [7.49, 2.93, 3.1]}}, "gap_in_hse06_ev": 5.66, "gap_in_r2scan_ev": 4.41, "levels": [{"charges": "+3/+2", "above_valence_edge_in_hse06_ev": 1.31, "below_conduction_edge_in_hse06_ev": 4.36, "above_valence_edge_in_r2scan_ev": 0.67}, {"charges": "+2/+1", "above_valence_edge_in_hse06_ev": 1.36, "below_conduction_edge_in_hse06_ev": 4.31, "above_valence_edge_in_r2scan_ev": 0.78}, {"charges": "+1/0", "above_valence_edge_in_hse06_ev": 4.51, "below_conduction_edge_in_hse06_ev": 1.16, "above_valence_edge_in_r2scan_ev": 3.66}, {"charges": "0/−1", "above_valence_edge_in_hse06_ev": 4.18, "below_conduction_edge_in_hse06_ev": 1.49, "above_valence_edge_in_r2scan_ev": 3.36}, {"charges": "+1/−1", "above_valence_edge_in_hse06_ev": 4.34, "below_conduction_edge_in_hse06_ev": 1.32, "above_valence_edge_in_r2scan_ev": 3.51}], "vertical_levels": [{"from_charge": "+3", "to_charge": "+2", "above_valence_edge_in_hse06_ev": 2.73, "below_conduction_edge_in_hse06_ev": 2.93}, {"from_charge": "+2", "to_charge": "+3", "above_valence_edge_in_hse06_ev": -0.03, "below_conduction_edge_in_hse06_ev": 5.69, "notes_on_hse06": ["Here it lies within the valence band."]}, {"from_charge": "+2", "to_charge": "+1", "above_valence_edge_in_hse06_ev": 2.79, "below_conduction_edge_in_hse06_ev": 2.87}, {"from_charge": "+1", "to_charge": "+2", "above_valence_edge_in_hse06_ev": 0.02, "below_conduction_edge_in_hse06_ev": 5.65}, {"from_charge": "0", "to_charge": "+1", "above_valence_edge_in_hse06_ev": 3.23, "below_conduction_edge_in_hse06_ev": 2.44}, {"from_charge": "0", "to_charge": "−1", "above_valence_edge_in_hse06_ev": 5.07, "below_conduction_edge_in_hse06_ev": 0.59}, {"from_charge": "−1", "to_charge": "0", "above_valence_edge_in_hse06_ev": 3.22, "below_conduction_edge_in_hse06_ev": 2.45}], "u_by_charge_in_hse06_ev": {"+2": 0.05, "+1": 3.15, "0": -0.33}, "states_in_hse06": [{"charge": "+3", "unpaired_electrons": 0, "carriers": "on or beside the defect", "lowest_of_the_charges_tried_at_fermi_levels": "below 1.31 eV", "formation_energy_in_r2scan_ev": -0.55, "correction_included_in_hse06_ev": 1.52, "bonds_of_the_added_Ag": "O at 1.96, O at 1.98, O at 1.99, O at 2.01, O at 2.51 Å", "other_minima": [{"uncorrected_energy_over_this_in_hse06_ev": 1.01, "unpaired_electrons": 2}], "unpaired_electrons_tried_in_either_method": [0, 2], "starts": {"HSE06": 2, "r²SCAN": 20}, "largest_force_ev_per_angstrom": 0.024, "relaxed_positions_of_atoms_that_moved_over_0.15_angstrom": {"O2": [6.64, 0.89, 1.56], "O5": [10.09, 4.81, 9.25], "O6": [1.91, 2.49, 9.73], "O7": [7.3, 6.06, 5.31], "O8": [2.89, 4.11, 7.29], "O9": [4.44, 6.54, 2.49], "O10": [10.24, 7.41, 10.02], "O12": [9.48, 7.03, 1.55], "O13": [8.85, 9.08, 7.04], "O14": [5.78, 3.74, 2.06], "O15": [4.52, 1.16, 4.84], "O18": [10.8, 4.77, 1.11], "O19": [6.99, 8.97, 4.48], "O20": [2.07, 5.66, 9.49], "O21": [6.8, 0.9, 6.95], "O22": [2.06, 1.93, 5.68], "O25": [6.99, 6.25, 2.69], "O27": [2.0, 5.21, 2.93], "O28": [6.49, 3.53, 4.58], "O29": [8.41, 3.84, 6.73], "O30": [1.22, 0.43, 8.19], "O31": [7.61, 6.56, 7.83], "O32": [1.46, 9.7, 10.42], "O33": [0.85, 9.82, 5.88], "O36": [9.31, 3.81, 3.87], "O37": [9.61, 1.28, 5.5], "O38": [9.45, -0.11, 10.95], "O40": [8.26, 3.79, 1.07], "O41": [7.89, 8.61, 9.48], "O42": [1.45, 0.91, 0.97], "O43": [1.91, 7.47, 3.99], "O45": [1.79, 10.21, 3.23], "O46": [9.41, 9.46, 2.93], "O47": [4.45, 6.69, 5.08], "O49": [2.15, 6.79, 6.55], "O50": [9.92, 6.85, 4.19], "O52": [7.22, 6.16, 10.68], "O54": [9.18, 1.33, 2.14], "O55": [6.98, 0.88, 4.25], "O56": [1.98, 7.4, 1.07], "O57": [3.79, 1.79, 2.17], "O59": [0.81, 2.44, 3.27], "O60": [5.56, 3.43, 7.24], "O61": [4.73, 5.68, 10.81], "O62": [3.97, 0.27, 10.65], "O63": [3.83, 4.02, 4.38], "Sc64": [10.05, 3.1, 2.06], "Sc65": [4.12, 2.8, 5.99], "Sc66": [9.25, 7.48, 8.32], "Sc68": [2.49, 9.97, 1.3], "Sc70": [3.91, 4.85, 8.95], "Sc71": [5.52, 1.87, 3.08], "Sc73": [6.72, 5.0, 6.95], "Sc76": [8.9, 8.61, 0.33], "Sc79": [9.25, 5.57, 0.08], "Sc80": [-0.52, 10.88, 6.92], "Sc81": [1.0, 5.28, 7.51], "Sc82": [2.6, 3.25, 2.88], "Sc83": [7.78, 2.13, 5.64], "Sc84": [7.52, 10.31, 8.42], "Sc85": [5.94, 7.09, 1.18], "Sc86": [0.93, 4.13, 10.45], "Sc87": [7.32, 7.95, 6.13], "Sc88": [0.69, 7.9, 5.54], "Sc89": [8.35, 7.66, 3.15], "Sc90": [3.16, 5.75, 1.17], "Sc91": [5.62, 10.4, 5.63], "Sc92": [6.22, 7.36, 9.18], "Sc95": [0.28, 0.48, 2.55], "Sc96": [6.34, 4.16, 0.06], "Sc97": [0.6, 6.68, 2.5], "Sc98": [3.78, 8.17, 3.64], "Sc99": [7.67, 10.49, 2.94], "Sc100": [5.59, 5.48, 3.91], "Sc101": [2.67, 0.08, 4.9], "Sc102": [2.59, 5.63, 4.86], "Ag106": [7.53, 3.81, 2.92]}}, {"charge": "+2", "unpaired_electrons": 1, "carriers": "on or beside the defect", "lowest_of_the_charges_tried_at_fermi_levels": "above 1.31 eV and below 1.36 eV", "formation_energy_in_r2scan_ev": 0.12, "correction_included_in_hse06_ev": 0.9, "bonds_of_the_added_Ag": "O at 2.08, O at 2.09, O at 2.13, O at 2.28, O at 2.47 Å", "atoms_with_most_spin": [{"atom": "Ag106", "spin": 0.39}, {"atom": "O14", "spin": 0.21, "from_the_added_atom_angstrom": 2.1, "bonds": "Ag at 2.08, Sc at 2.10, Sc at 2.14, Sc at 2.41 Å"}, {"atom": "O40", "spin": 0.19, "from_the_added_atom_angstrom": 2.1, "bonds": "Ag at 2.13, Sc at 2.13, Sc at 2.15, Sc at 2.25, Sc at 2.46 Å"}, {"atom": "O28", "spin": 0.12, "from_the_added_atom_angstrom": 2.3, "bonds": "Sc at 2.23, Sc at 2.24, Sc at 2.27, Ag at 2.28, Sc at 2.33 Å"}], "other_minima": [{"uncorrected_energy_over_this_in_hse06_ev": 0.26, "unpaired_electrons": 1}], "unpaired_electrons_tried_in_either_method": [1], "starts": {"HSE06": 2, "r²SCAN": 14}, "largest_force_ev_per_angstrom": 0.033, "relaxed_positions_of_atoms_that_moved_over_0.15_angstrom": {"O5": [10.04, 4.79, 9.31], "O7": [7.43, 6.15, 5.24], "O9": [4.44, 6.56, 2.48], "O10": [10.23, 7.41, 10.01], "O12": [9.49, 7.04, 1.56], "O13": [8.83, 9.04, 7.02], "O14": [5.63, 3.75, 2.15], "O18": [10.75, 4.72, 1.18], "O19": [6.85, 9.04, 4.51], "O21": [6.79, 1.01, 6.98], "O22": [2.04, 1.9, 5.66], "O25": [6.99, 6.21, 2.67], "O27": [2.0, 5.19, 2.93], "O28": [6.27, 3.67, 5.03], "O29": [8.38, 3.86, 6.82], "O31": [7.55, 6.56, 7.78], "O32": [1.52, 9.69, 10.46], "O33": [0.88, 9.79, 5.9], "O36": [9.3, 3.66, 4.12], "O37": [9.61, 1.26, 5.61], "O40": [8.23, 3.74, 1.1], "O41": [7.88, 8.6, 9.48], "O43": [1.96, 7.48, 3.97], "O45": [1.67, 10.22, 3.18], "O46": [9.34, 9.46, 3.11], "O47": [4.49, 6.67, 5.09], "O49": [2.17, 6.79, 6.54], "O50": [9.99, 6.78, 4.16], "O52": [7.24, 6.15, 10.69], "O54": [9.11, 1.34, 2.19], "O56": [1.98, 7.29, 1.02], "O59": [0.76, 2.4, 3.25], "O61": [4.77, 5.67, 10.79], "O62": [4.02, 0.29, 10.63], "O63": [3.76, 4.0, 4.37], "Sc64": [9.94, 3.14, 2.21], "Sc66": [9.22, 7.43, 8.31], "Sc68": [2.52, 10.07, 1.34], "Sc71": [5.46, 1.84, 3.0], "Sc73": [6.68, 4.98, 6.84], "Sc76": [8.9, 8.58, 0.31], "Sc79": [9.22, 5.51, 0.12], "Sc80": [-0.5, 10.84, 6.95], "Sc82": [2.55, 3.21, 2.88], "Sc83": [7.82, 2.19, 5.63], "Sc84": [7.49, 10.29, 8.39], "Sc85": [5.96, 7.08, 1.18], "Sc86": [0.92, 4.11, 10.47], "Sc87": [7.28, 7.99, 6.13], "Sc88": [0.71, 7.89, 5.53], "Sc89": [8.37, 7.6, 3.18], "Sc90": [3.2, 5.7, 1.16], "Sc92": [6.2, 7.31, 9.19], "Sc96": [6.33, 4.12, 0.16], "Sc97": [0.65, 6.67, 2.49], "Sc98": [3.84, 8.17, 3.67], "Sc99": [7.61, 10.46, 3.01], "Sc100": [5.54, 5.44, 3.87], "Sc101": [2.62, 0.1, 4.85], "Sc102": [2.58, 5.61, 4.86], "Ag106": [7.48, 3.83, 3.1]}}, {"charge": "+1", "unpaired_electrons": 0, "carriers": "on or beside the defect", "lowest_of_the_charges_tried_at_fermi_levels": "above 1.36 eV and below 4.34 eV", "formation_energy_in_r2scan_ev": 0.9, "correction_included_in_hse06_ev": 0.37, "bonds_of_the_added_Ag": "O at 2.12, O at 2.20, O at 2.22, O at 2.46 Å", "other_minima": [{"uncorrected_energy_over_this_in_hse06_ev": 0.31, "unpaired_electrons": 0}], "unpaired_electrons_tried_in_either_method": [0, 2], "starts": {"HSE06": 2, "r²SCAN": 16}, "largest_force_ev_per_angstrom": 0.01, "relaxed_positions_of_atoms_that_moved_over_0.15_angstrom": {"O5": [10.04, 4.74, 9.31], "O6": [1.95, 2.5, 9.68], "O7": [7.43, 6.14, 5.32], "O9": [4.3, 6.47, 2.49], "O10": [10.2, 7.38, 10.01], "O11": [0.31, 3.24, 7.47], "O12": [9.43, 7.03, 1.59], "O13": [8.82, 9.02, 7.01], "O14": [5.67, 3.9, 2.21], "O15": [4.49, 1.21, 4.85], "O16": [0.7, 4.85, 5.46], "O18": [10.71, 4.69, 1.19], "O19": [6.91, 9.1, 4.53], "O20": [2.05, 5.59, 9.49], "O22": [1.99, 1.86, 5.66], "O23": [7.19, 8.9, 1.57], "O25": [6.79, 6.54, 2.84], "O27": [1.91, 5.16, 2.94], "O29": [8.35, 3.88, 6.84], "O31": [7.52, 6.55, 7.85], "O32": [1.5, 9.65, 10.42], "O33": [0.87, 9.77, 5.87], "O34": [9.35, 0.73, 8.47], "O36": [9.21, 3.56, 4.22], "O37": [9.58, 1.25, 5.64], "O40": [8.25, 3.7, 0.98], "O41": [7.85, 8.6, 9.47], "O42": [1.55, 0.91, 0.89], "O43": [1.91, 7.45, 3.99], "O45": [1.72, 10.17, 3.14], "O46": [9.34, 9.51, 3.15], "O47": [4.44, 6.64, 5.1], "O49": [2.15, 6.78, 6.55], "O50": [9.95, 6.79, 4.19], "O52": [7.19, 6.19, 10.82], "O54": [9.11, 1.32, 2.15], "O56": [1.93, 7.32, 1.02], "O57": [3.77, 1.76, 2.22], "O58": [4.32, 9.19, 2.07], "O59": [0.72, 2.36, 3.24], "O61": [4.72, 5.73, 10.76], "O62": [4.0, 0.25, 10.65], "O63": [3.69, 3.98, 4.37], "Sc64": [9.85, 3.12, 2.28], "Sc66": [9.19, 7.43, 8.32], "Sc68": [2.51, 9.91, 1.29], "Sc73": [6.63, 4.98, 6.87], "Sc76": [8.84, 8.55, 0.31], "Sc78": [1.56, 7.7, 9.97], "Sc79": [9.18, 5.46, 0.1], "Sc80": [-0.51, 10.82, 6.94], "Sc81": [1.04, 5.23, 7.55], "Sc82": [2.51, 3.19, 2.88], "Sc84": [7.46, 10.28, 8.36], "Sc85": [5.77, 7.24, 1.26], "Sc86": [0.88, 4.05, 10.48], "Sc87": [7.24, 7.98, 6.14], "Sc88": [0.69, 7.87, 5.55], "Sc89": [8.37, 7.72, 3.23], "Sc90": [3.13, 5.67, 1.12], "Sc92": [6.18, 7.24, 9.29], "Sc94": [9.23, 2.99, 8.56], "Sc96": [6.29, 4.15, 0.26], "Sc97": [0.59, 6.65, 2.5], "Sc98": [3.79, 8.12, 3.69], "Sc99": [7.6, 10.53, 2.99], "Sc100": [5.45, 5.31, 3.86], "Sc101": [2.63, 0.09, 4.82], "Sc102": [2.54, 5.59, 4.87], "Sc105": [0.43, 0.83, 10.05], "Ag106": [7.88, 4.72, 2.92]}}, {"charge": "0", "unpaired_electrons": 1, "carriers": "on or beside the defect", "formation_energy_in_r2scan_ev": 4.55, "bonds_of_the_added_Ag": "O at 2.16, O at 2.27, O at 2.53, Sc at 2.87 Å", "atoms_with_most_spin": [{"atom": "Ag106", "spin": 0.23}, {"atom": "Sc64", "spin": 0.14, "from_the_added_atom_angstrom": 2.6, "bonds": "O at 1.98, O at 2.10, O at 2.10, O at 2.15, O at 2.17 Å"}, {"atom": "Sc67", "spin": 0.12, "from_the_added_atom_angstrom": 2.9, "bonds": "O at 2.09, O at 2.10, O at 2.13, O at 2.14, O at 2.19, O at 2.28, Ag at 2.87 Å"}], "unpaired_electrons_tried_in_either_method": [1], "starts": {"HSE06": 1, "r²SCAN": 16}, "largest_force_ev_per_angstrom": 0.042, "relaxed_positions_of_atoms_that_moved_over_0.15_angstrom": {"O5": [10.02, 4.74, 9.26], "O6": [1.97, 2.5, 9.66], "O7": [7.34, 6.08, 5.29], "O9": [4.24, 6.43, 2.53], "O10": [10.19, 7.37, 9.98], "O11": [0.31, 3.22, 7.45], "O12": [9.44, 7.12, 1.56], "O13": [8.81, 8.99, 7.0], "O14": [5.76, 3.97, 2.25], "O15": [4.5, 1.2, 4.85], "O16": [0.67, 4.85, 5.42], "O18": [10.74, 4.71, 1.1], "O19": [6.94, 9.12, 4.53], "O20": [2.03, 5.59, 9.48], "O21": [6.78, 1.03, 6.98], "O22": [2.02, 1.87, 5.64], "O23": [7.19, 8.98, 1.54], "O25": [6.69, 6.71, 2.86], "O27": [1.85, 5.14, 2.94], "O28": [6.13, 3.63, 5.14], "O29": [8.35, 3.87, 6.84], "O30": [1.29, 0.39, 8.18], "O31": [7.5, 6.54, 7.83], "O32": [1.49, 9.64, 10.4], "O33": [0.9, 9.78, 5.88], "O34": [9.35, 0.69, 8.47], "O36": [9.18, 3.41, 4.32], "O37": [9.58, 1.19, 5.68], "O40": [8.25, 3.69, 0.92], "O41": [7.85, 8.59, 9.45], "O42": [1.58, 0.91, 0.88], "O43": [1.9, 7.43, 3.99], "O45": [1.75, 10.18, 3.13], "O46": [9.35, 9.59, 3.14], "O47": [4.43, 6.64, 5.11], "O49": [2.14, 6.75, 6.55], "O50": [9.93, 6.96, 4.24], "O52": [7.19, 6.19, 10.81], "O53": [10.09, 2.36, 10.43], "O54": [9.11, 1.38, 2.12], "O56": [1.91, 7.34, 1.03], "O57": [3.81, 1.82, 2.23], "O58": [4.34, 9.11, 2.03], "O61": [4.68, 5.76, 10.81], "O62": [3.99, 0.24, 10.67], "O63": [3.7, 3.98, 4.36], "Sc64": [9.82, 3.21, 2.33], "Sc66": [9.18, 7.4, 8.29], "Sc68": [2.5, 9.86, 1.27], "Sc71": [5.56, 2.12, 3.08], "Sc73": [6.64, 4.94, 6.88], "Sc75": [3.34, 2.03, 0.26], "Sc76": [8.83, 8.59, 0.28], "Sc78": [1.55, 7.69, 9.96], "Sc79": [9.2, 5.48, 0.06], "Sc80": [-0.51, 10.78, 6.95], "Sc81": [1.0, 5.23, 7.51], "Sc82": [2.49, 3.19, 2.89], "Sc84": [7.45, 10.28, 8.35], "Sc85": [5.65, 7.29, 1.28], "Sc86": [0.88, 4.05, 10.45], "Sc87": [7.23, 7.95, 6.12], "Sc88": [0.68, 7.87, 5.57], "Sc89": [8.35, 7.82, 3.2], "Sc90": [3.05, 5.67, 1.15], "Sc92": [6.18, 7.24, 9.29], "Sc94": [9.22, 2.98, 8.53], "Sc95": [0.18, 0.48, 2.31], "Sc96": [6.28, 4.18, 0.28], "Sc97": [0.5, 6.64, 2.53], "Sc98": [3.77, 8.09, 3.7], "Sc99": [7.61, 10.6, 2.97], "Sc100": [5.53, 5.34, 3.88], "Sc101": [2.64, 0.09, 4.82], "Sc102": [2.53, 5.58, 4.85], "Sc105": [0.44, 0.84, 10.04], "Ag106": [8.04, 5.03, 2.74]}}, {"charge": "−1", "unpaired_electrons": 0, "carriers": "on or beside the defect", "lowest_of_the_charges_tried_at_fermi_levels": "above 4.34 eV", "formation_energy_in_r2scan_ev": 7.91, "correction_included_in_hse06_ev": -0.23, "bonds_of_the_added_Ag": "O at 2.21, O at 2.36, Sc at 2.55, Sc at 2.72, Sc at 2.77, Sc at 2.85 Å", "unpaired_electrons_tried_in_either_method": [0], "starts": {"HSE06": 1, "r²SCAN": 17}, "largest_force_ev_per_angstrom": 0.033, "relaxed_positions_of_atoms_that_moved_over_0.15_angstrom": {"O5": [10.0, 4.75, 9.25], "O6": [1.98, 2.49, 9.66], "O7": [7.31, 6.07, 5.3], "O9": [4.21, 6.4, 2.53], "O10": [10.19, 7.37, 9.96], "O11": [0.31, 3.22, 7.45], "O12": [9.5, 7.23, 1.53], "O13": [8.81, 8.96, 7.0], "O14": [5.79, 3.98, 2.25], "O18": [10.76, 4.72, 1.06], "O19": [6.93, 9.13, 4.55], "O21": [6.77, 1.0, 6.98], "O22": [2.04, 1.87, 5.64], "O23": [7.19, 9.01, 1.53], "O25": [6.63, 6.79, 2.87], "O27": [1.83, 5.13, 2.94], "O28": [6.12, 3.61, 5.13], "O29": [8.34, 3.85, 6.84], "O30": [1.29, 0.39, 8.17], "O31": [7.48, 6.52, 7.83], "O32": [1.47, 9.64, 10.38], "O33": [0.92, 9.78, 5.89], "O34": [9.35, 0.65, 8.47], "O36": [9.19, 3.33, 4.37], "O37": [9.59, 1.15, 5.7], "O40": [8.24, 3.65, 0.88], "O41": [7.83, 8.57, 9.44], "O42": [1.58, 0.89, 0.88], "O43": [1.9, 7.42, 4.0], "O45": [1.75, 10.18, 3.12], "O46": [9.34, 9.63, 3.15], "O47": [4.44, 6.63, 5.11], "O49": [2.15, 6.73, 6.56], "O50": [9.93, 7.07, 4.29], "O52": [7.18, 6.18, 10.82], "O53": [10.09, 2.36, 10.4], "O54": [9.1, 1.4, 2.13], "O56": [1.92, 7.38, 1.01], "O57": [3.82, 1.84, 2.24], "O58": [4.33, 9.08, 2.02], "O61": [4.66, 5.76, 10.82], "O62": [3.97, 0.22, 10.68], "O63": [3.7, 3.97, 4.35], "Sc64": [9.78, 3.27, 2.37], "Sc66": [9.17, 7.36, 8.28], "Sc67": [9.3, 5.24, 5.19], "Sc68": [2.47, 9.8, 1.26], "Sc71": [5.56, 2.14, 3.09], "Sc73": [6.65, 4.91, 6.87], "Sc75": [3.34, 2.01, 0.27], "Sc76": [8.82, 8.63, 0.27], "Sc78": [1.53, 7.68, 9.96], "Sc79": [9.21, 5.5, 0.07], "Sc80": [-0.51, 10.75, 6.97], "Sc81": [0.98, 5.23, 7.49], "Sc82": [2.48, 3.19, 2.89], "Sc83": [7.86, 2.26, 5.55], "Sc84": [7.44, 10.26, 8.35], "Sc85": [5.6, 7.27, 1.27], "Sc86": [0.87, 4.04, 10.43], "Sc87": [7.23, 7.94, 6.11], "Sc88": [0.7, 7.88, 5.59], "Sc89": [8.35, 7.84, 3.19], "Sc90": [3.0, 5.67, 1.16], "Sc92": [6.17, 7.23, 9.3], "Sc94": [9.21, 2.98, 8.52], "Sc95": [0.17, 0.5, 2.31], "Sc96": [6.29, 4.17, 0.29], "Sc97": [0.42, 6.62, 2.58], "Sc98": [3.77, 8.07, 3.7], "Sc99": [7.61, 10.62, 2.96], "Sc100": [5.56, 5.34, 3.88], "Sc101": [2.65, 0.09, 4.81], "Sc102": [2.54, 5.58, 4.84], "Sc105": [0.44, 0.84, 10.03], "Ag106": [8.12, 5.18, 2.68]}}]}